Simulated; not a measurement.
{"material": "amorphous SiO₂/largely crystalline HfO₂ with an oxide layer of 75% Be and 25% Th", "family": "dipole layers between amorphous silica and largely crystalline hafnia", "design": {"dopant": "Be", "codopant": "Th", "share": 25}, "added_cations_1e14_per_cm2": {"Be": 5.44, "Th": 1.81}, "method": "Learned potentials made this structure. NEP89 quenched the two films, and PET-MAD relaxed them, and then, with every mass set to 25 u, melted the middle of the stack at 5000 K, held it at 3200 K for 4.5 ps, cooled it to 1400 K in 9 ps and then to 100 K, and relaxed it. r²SCAN at 500 eV (PAW, Γ point, dipole correction) then relaxed it for up to 12 steps, towards 0.12 eV/Å. Atoms tagged 0 stayed where the potentials put them, and those tagged 2 moved as one body. The undoped stacks' and crystalline oxides' values were calculated beforehand in the DFT code, with the same PAW files. A threshold shift is the vacuum step of a blank, which is the same stack with a layer of HfO₂, less this stack's.", "check_against_measurements": "This method missed its check: for six elements, differences between mean shifts were 0.32 V off, where 0.25 was allowed and predicting no change gives 0.44. That supports a large change's direction, and not its size. The other quantities are unchecked. No measured shift was compared for Be. No measured shift was compared for Th.", "limits": "There is no silicon channel, gate metal or fixed charge, and the layer was put at the interface by hand. The potentials have no explicit long-range electrostatics. PET-MAD's energies favour large dipoles more than r²SCAN's do, so it probably exaggerates differences between layers. The slab's free faces can set its gap. The melt's height is fixed by an assumed volume for each oxide, which the added thickness mostly repeats.", "note": "This is one small glass. Its step scatters from glass to glass by 0.6 to 1.2 V, depending on the layer, so only the mean of many is a prediction. A state's shares are as the DFT code divides it among the atoms, and another division would give other shares.", "zero_of_the_shifts": "The blank only adds HfO₂ to HfO₂, which should shift nothing, yet its vacuum step lies 0.26 ± 0.05 V from that of the stack with no layer, for an unknown cause. So the zero of these shifts is unsure by about that much, and those from the blank were mostly more negative than the measured ones. This layer's mean shift is negative from the blank and positive from the stack with no layer, so the calculation doesn't show which way it moves a threshold.", "threshold_shift_of_all_cells_V": {"mean": -0.109, "standard_error": 0.065, "cells": 127, "mean_from_the_stack_with_no_layer": 0.157}, "r2SCAN": {"vacuum_step_hafnia_less_silica_eV": -1.729, "slab_gap_eV": 4.193, "highest_filled_state_shares": {"Si": 0.04, "O": 0.94, "Hf": 0.01, "Be": 0.01, "Th": 0.0}, "lowest_empty_state_shares": {"Si": 0.0, "O": 0.39, "Hf": 0.61, "Be": 0.0, "Th": 0.0}, "threshold_shift_V": -0.112, "largest_force_left_eV_per_angstrom": 0.119, "dopants": {"Be": {"effective_coordination_number": 3.26, "oxygen_bond_angstrom": 1.575, "share_of_its_oxygens_on_Si": 0.41, "share_of_its_oxygens_on_Hf": 0.76}, "Th": {"effective_coordination_number": 5.75, "oxygen_bond_angstrom": 2.341, "share_of_its_oxygens_on_Si": 0.18, "share_of_its_oxygens_on_Hf": 0.82}}, "Si_O_Si_bridges": 44, "oxygens_on_one_Si": 9, "O_O_bonds": 0}, "structure_from_the_learned_potentials": {"cell_angstrom": [10.5, 10.5, 28.0], "elements": "Si O O O O Si Si O O O Si O Si O O Si Si O Si Si O O O O O O O Si O O Si O O O O O O O Si O Si Si O O Si O Si O O O O Si O O O O Si O O O Si O O Si O O Si O O Si Si Si O O O O Hf O O Hf Hf O O O O O Hf O O O O O Hf O O O Hf O O O O O O Hf O O Hf Hf Hf O O O O O Hf O O Hf Hf Hf O O Hf O O Hf O O O O Hf Hf O O Hf O Hf O Hf Hf O Hf Hf O Be O Be O O O Be Be O Th O O O Th O Be Be O", "tags": "111110100100100011010101010011010011110010011010100100100001111001011011112111211211121112121122212211112122121221111112222221212122112222122222111111111111111111", "positions_angstrom": [[8.335, 5.599, 15.163], [7.79, 9.623, 12.236], [0.047, 7.267, 12.6], [4.403, 1.074, 14.542], [8.902, 5.445, 13.637], [1.683, 9.349, 5.821], [9.154, 6.914, 9.533], [3.358, 4.165, 8.417], [4.925, 0.256, 5.579], [8.692, 8.389, 10.077], [9.61, 0.079, 6.006], [5.833, 0.377, 8.046], [3.136, 1.9, 11.19], [0.012, 7.313, 8.698], [5.95, 8.423, 5.25], [5.747, 9.278, 8.316], [7.872, 1.509, 9.776], [1.975, 2.977, 11.359], [7.364, 8.308, 6.094], [5.955, 3.143, 11.838], [2.105, 6.207, 7.665], [0.461, 4.716, 12.409], [8.967, 1.576, 5.828], [0.509, 9.477, 11.946], [4.511, 8.769, 7.37], [5.338, 8.721, 9.76], [7.072, 8.589, 7.677], [4.584, 9.181, 5.776], [7.161, 0.015, 9.833], [2.587, 0.551, 11.797], [1.116, 0.447, 8.126], [4.468, 2.356, 12.014], [8.209, 4.13, 6.518], [3.106, 8.949, 5.098], [1.664, 6.225, 16.877], [5.607, 4.653, 11.362], [6.997, 2.505, 10.764], [2.906, 8.68, 10.881], [8.014, 2.541, 6.75], [8.266, 6.064, 8.418], [8.364, 9.824, 10.702], [0.682, 6.831, 7.293], [0.907, 7.991, 6.215], [6.185, 9.416, 14.384], [4.512, 8.623, 11.144], [1.533, 2.036, 8.111], [0.479, 8.589, 13.442], [8.243, 2.182, 8.322], [1.49, 5.192, 10.042], [2.145, 10.183, 7.133], [6.48, 2.259, 6.342], [1.777, 9.845, 11.062], [10.131, 0.107, 7.563], [10.202, 5.732, 6.637], [6.182, 2.942, 13.437], [7.892, 6.78, 5.924], [8.597, 5.654, 6.868], [3.987, 2.076, 7.151], [8.492, 9.428, 5.686], [9.184, 5.966, 10.873], [1.764, 4.555, 11.52], [3.926, 6.151, 9.78], [9.174, 0.801, 10.58], [5.31, 1.259, 6.783], [0.48, 10.253, 5.127], [3.632, 1.832, 9.67], [3.064, 2.584, 8.35], [1.283, 10.353, 9.606], [4.939, 7.195, 11.85], [2.675, 5.5, 8.984], [4.428, 5.78, 11.294], [9.831, 5.876, 12.386], [7.781, 7.623, 18.143], [5.392, 3.383, 17.05], [2.075, 9.357, 21.088], [3.524, 6.54, 14.977], [4.091, 9.952, 17.708], [0.243, 2.772, 18.942], [9.074, 9.357, 21.086], [2.422, 7.962, 15.582], [1.781, 6.879, 18.795], [3.826, 9.03, 22.901], [8.876, 1.672, 16.844], [3.712, 3.221, 19.193], [0.252, 0.007, 19.14], [2.071, 1.384, 20.886], [9.841, 0.512, 15.483], [0.845, 1.538, 14.785], [2.273, 0.658, 17.267], [5.574, 4.105, 21.087], [7.291, 2.809, 18.941], [9.075, 4.109, 21.09], [5.774, 6.744, 18.737], [0.066, 9.71, 16.807], [3.824, 1.338, 22.841], [0.324, 6.59, 22.851], [3.826, 10.47, 21.37], [5.614, 6.395, 16.818], [7.325, 6.589, 22.846], [2.076, 4.108, 21.085], [4.132, 9.243, 15.757], [7.824, 0.074, 19.183], [3.761, 6.118, 18.888], [5.394, 2.222, 18.829], [0.327, 3.779, 22.9], [2.333, 8.675, 17.827], [5.574, 7.884, 22.477], [0.324, 10.472, 21.371], [9.103, 6.104, 18.606], [7.323, 3.779, 22.902], [0.406, 5.411, 19.272], [0.324, 9.032, 22.9], [9.072, 1.385, 20.89], [3.814, 0.532, 19.339], [2.602, 1.842, 15.488], [5.036, 9.733, 12.17], [8.247, 0.982, 14.265], [8.981, 1.861, 18.873], [6.518, 8.307, 16.088], [9.074, 7.885, 22.477], [9.076, 6.636, 20.892], [3.826, 6.588, 22.849], [5.574, 2.633, 22.476], [5.572, 1.384, 20.89], [0.324, 1.338, 22.843], [2.081, 2.137, 18.807], [7.323, 9.03, 22.901], [7.59, 4.245, 15.552], [5.572, 6.632, 20.893], [2.299, 3.172, 16.932], [9.075, 2.633, 22.476], [2.074, 7.886, 22.48], [5.461, 0.87, 17.282], [10.335, 7.742, 18.625], [0.325, 5.224, 21.377], [5.576, 9.355, 21.084], [3.826, 5.222, 21.375], [7.325, 1.337, 22.847], [9.003, 9.289, 18.173], [7.325, 5.22, 21.375], [2.073, 6.636, 20.896], [2.075, 2.633, 22.472], [7.326, 10.471, 21.373], [3.824, 3.779, 22.9], [8.528, 10.221, 13.453], [1.967, 9.062, 13.973], [6.338, 9.476, 12.862], [3.602, 3.371, 14.575], [7.296, 5.435, 19.274], [5.46, 8.63, 18.139], [4.756, 10.065, 14.553], [0.319, 6.397, 16.051], [9.454, 5.763, 16.465], [6.841, 2.213, 15.659], [9.724, 9.486, 14.063], [3.132, 5.209, 12.094], [7.553, 6.997, 15.121], [3.836, 4.893, 16.414], [7.974, 9.603, 16.466], [1.177, 9.984, 17.864], [4.57, 2.449, 13.707], [0.52, 7.446, 15.002]]}, "structure_after_r2SCAN": {"cell_angstrom": [10.5, 10.5, 28.0], "elements": "Si O O O O Si Si O O O Si O Si O O Si Si O Si Si O O O O O O O Si O O Si O O O O O O O Si O Si Si O O Si O Si O O O O Si O O O O Si O O O Si O O Si O O Si O O Si Si Si O O O O Hf O O Hf Hf O O O O O Hf O O O O O Hf O O O Hf O O O O O O Hf O O Hf Hf Hf O O O O O Hf O O Hf Hf Hf O O Hf O O Hf O O O O Hf Hf O O Hf O Hf O Hf Hf O Hf Hf O Be O Be O O O Be Be O Th O O O Th O Be Be O", "tags": "111110100100100011010101010011010011110010011010100100100001111001011011112111211211121112121122212211112122121221111112222221212122112222122222111111111111111111", "positions_angstrom": [[8.623, 5.861, 15.193], [7.984, 9.734, 12.253], [0.274, 7.355, 12.549], [4.633, 1.327, 14.529], [9.069, 5.646, 13.647], [1.683, 9.349, 5.821], [9.152, 6.942, 9.525], [3.358, 4.165, 8.417], [4.925, 0.256, 5.579], [8.687, 8.429, 10.047], [9.61, 0.079, 6.006], [5.833, 0.377, 8.046], [3.281, 1.966, 11.207], [0.012, 7.313, 8.698], [5.95, 8.423, 5.25], [5.747, 9.278, 8.316], [7.953, 1.554, 9.788], [2.101, 3.016, 11.43], [7.364, 8.308, 6.094], [6.098, 3.273, 11.785], [2.105, 6.207, 7.665], [0.545, 4.781, 12.418], [8.967, 1.576, 5.828], [0.616, 9.583, 11.924], [4.511, 8.769, 7.37], [5.41, 8.76, 9.783], [7.072, 8.589, 7.677], [4.584, 9.181, 5.776], [7.179, 0.104, 9.914], [2.752, 0.597, 11.773], [1.116, 0.447, 8.126], [4.636, 2.448, 11.998], [8.209, 4.13, 6.518], [3.106, 8.949, 5.098], [2.018, 6.561, 16.829], [5.679, 4.735, 11.241], [7.163, 2.614, 10.763], [3.025, 8.735, 10.918], [8.014, 2.541, 6.75], [8.266, 6.064, 8.418], [8.437, 9.878, 10.676], [0.682, 6.831, 7.293], [0.907, 7.991, 6.215], [6.47, 9.742, 14.408], [4.625, 8.678, 11.193], [1.533, 2.036, 8.111], [0.674, 8.687, 13.422], [8.243, 2.182, 8.322], [1.51, 5.176, 10.049], [2.145, 10.183, 7.133], [6.48, 2.259, 6.342], [1.902, 9.908, 11.053], [10.131, 0.107, 7.563], [10.202, 5.732, 6.637], [6.376, 3.158, 13.383], [7.892, 6.78, 5.924], [8.597, 5.654, 6.868], [3.987, 2.076, 7.151], [8.492, 9.428, 5.686], [9.247, 6.049, 10.895], [1.846, 4.59, 11.534], [3.926, 6.196, 9.744], [9.29, 0.82, 10.486], [5.31, 1.259, 6.783], [0.48, 10.253, 5.127], [3.696, 1.886, 9.668], [3.064, 2.584, 8.35], [1.375, 10.364, 9.593], [5.028, 7.224, 11.836], [2.675, 5.5, 8.984], [4.482, 5.846, 11.236], [9.978, 6.001, 12.37], [8.155, 7.98, 18.067], [5.69, 3.619, 16.949], [2.474, 9.759, 21.032], [3.846, 6.829, 14.902], [4.441, 10.268, 17.642], [0.609, 3.151, 18.904], [9.473, 9.759, 21.03], [2.717, 8.229, 15.485], [2.17, 7.232, 18.744], [4.225, 9.433, 22.844], [9.26, 1.961, 16.75], [4.091, 3.543, 19.137], [0.648, 0.399, 19.062], [2.47, 1.787, 20.83], [10.155, 0.741, 15.374], [1.161, 1.798, 14.716], [2.646, 0.993, 17.215], [5.973, 4.508, 21.03], [7.658, 3.136, 18.847], [9.474, 4.511, 21.033], [6.14, 7.078, 18.686], [0.469, 10.026, 16.734], [4.223, 1.74, 22.784], [0.722, 6.992, 22.795], [4.225, 10.872, 21.314], [5.964, 6.7, 16.782], [7.724, 6.991, 22.79], [2.475, 4.511, 21.028], [4.364, 9.533, 15.716], [8.23, 0.423, 19.13], [4.143, 6.441, 18.867], [5.753, 2.526, 18.741], [0.726, 4.181, 22.843], [2.685, 9.029, 17.844], [5.973, 8.287, 22.42], [0.723, 10.874, 21.314], [9.483, 6.464, 18.573], [7.722, 4.181, 22.845], [0.789, 5.786, 19.225], [0.723, 9.435, 22.843], [9.471, 1.787, 20.833], [4.224, 0.874, 19.271], [2.879, 2.171, 15.459], [5.202, 9.754, 12.232], [8.564, 1.227, 14.154], [9.362, 2.214, 18.784], [6.912, 8.628, 16.093], [9.473, 8.287, 22.421], [9.475, 7.038, 20.836], [4.225, 6.991, 22.792], [5.973, 3.036, 22.42], [5.971, 1.786, 20.834], [0.723, 1.741, 22.786], [2.436, 2.488, 18.747], [7.722, 9.432, 22.844], [7.844, 4.536, 15.6], [5.971, 7.034, 20.836], [2.61, 3.518, 16.888], [9.474, 3.036, 22.419], [2.473, 8.288, 22.424], [5.856, 1.133, 17.198], [10.712, 8.1, 18.577], [0.724, 5.626, 21.321], [5.974, 9.758, 21.028], [4.224, 5.625, 21.319], [7.724, 1.74, 22.791], [9.402, 9.635, 18.111], [7.724, 5.623, 21.318], [2.472, 7.038, 20.839], [2.474, 3.036, 22.416], [7.725, 10.874, 21.317], [4.223, 4.182, 22.844], [8.777, 10.394, 13.411], [2.193, 9.204, 13.85], [6.544, 9.634, 12.877], [3.893, 3.667, 14.531], [7.684, 5.803, 19.225], [5.823, 8.953, 18.072], [5.012, 10.331, 14.536], [0.646, 6.641, 16.029], [9.787, 6.009, 16.458], [7.192, 2.452, 15.595], [9.955, 9.646, 14.054], [3.207, 5.281, 12.073], [7.924, 7.305, 15.139], [4.2, 5.193, 16.344], [8.365, 9.943, 16.401], [1.565, 10.327, 17.8], [4.81, 2.676, 13.696], [0.776, 7.642, 14.938]]}, "run_times": ["melt and quench of 2 cells with the learned potential PET-MAD, 64 runs (162 atoms): 2,350 to 7,315 s each on 4 vCPUs (AMD EPYC, Intel Xeon).", "r²SCAN relaxation, 128 runs (162 atoms): 141 to 1,270 s each on 16 vCPUs (AMD EPYC, Intel Xeon).", "HSE06 single point, 4 runs (162 atoms): 645 to 1,052 s each on 16 vCPUs (AMD EPYC, Intel Xeon)."]}